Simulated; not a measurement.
{"material": "amorphous Al₈₉Ba₁₁ oxynitride with 43% N", "nominal_atomic_percent": {"Al": 40.65, "Ba": 5.02, "N": 23.36, "O": 30.96}, "how_its_cells_were_made": "The learned potential PET-MAD-S 1.6 cooled 6 melts of about 102 atoms (starting temperature 3600 to 3900 K) at 80 to 85 K/ps, with its pressure corrected to DFT's, to 45% of their starting temperature, and then to 300 K in a few ps. VASP, in r²SCAN+rVV10 without spin, then relaxed each glass's atoms and volume at 0 K. Springs kept the hot anions from pairing. So fast a quench leaves more disorder than a real glass has, and the composition may really crystallise or unmix.", "cell": "Number 2 of 6. One cell's values scatter about the glass's.", "atoms_in_the_cell": {"Al": 42, "Ba": 5, "N": 24, "O": 32}, "structure": {"method": "A learned potential's quench, last relaxed in r²SCAN+rVV10 by our DFT code.", "cubic_cell_side_angstrom": 10.759, "positions_angstrom": {"Al": [[9.86, 5.7, 7.65], [9.28, 6.22, 1.97], [3.51, 5.84, 7.44], [0.53, 10.43, 5.17], [0.66, 9.64, 0.43], [7.17, 7.09, 4.21], [6.34, 2.04, 5.98], [6.77, 2.15, 3.09], [10.34, 2.86, 9.48], [8.41, 5.3, 10.17], [4.06, 3.49, 2.34], [3.67, 7.51, 0.87], [4.03, 0.06, 4.96], [6.77, 7.2, 8.36], [1.65, 3.78, 8.21], [0.05, 7.4, 9.75], [8.58, 8.26, 0.09], [5.11, 7.87, 6.35], [7.61, 1.92, 8.59], [6.11, 10.16, 7.05], [7.92, 4.57, 3.53], [1.72, 9.21, 3.43], [9.67, 9.01, 3.18], [4.75, 0.37, 2.03], [3.41, 3.09, 5.48], [2.61, 4.87, 0.07], [5.75, 0.91, 9.97], [6.02, 6.02, 1.58], [1.28, 7.97, 6.81], [5.77, 8.8, 0.13], [7.64, 10.68, 1.35], [8.22, 2.67, 0.66], [0.03, 3.87, 1.66], [2.54, 9.01, 9.62], [10.27, 0.78, 2.42], [6.84, 10.08, 4.17], [1.22, 7.02, 1.65], [2.09, 1.56, 3.06], [5.25, 5.45, 4.67], [4.55, 8.24, 3.19], [7.72, 4.76, 6.67], [2.67, 1.61, 0.02]], "Ba": [[5.36, 4.14, 9.28], [9.16, 9.77, 7.8], [2.61, 0.71, 7.65], [1.03, 5.63, 4.54], [9.78, 2.42, 5.88]], "N": [[7.22, 3.06, 7.21], [6.93, 2.29, 10.27], [1.54, 7.92, 0.02], [5.28, 7.32, 4.6], [5.11, 6.63, 7.7], [5.37, 7.77, 1.62], [2.22, 0.15, 4.33], [1.27, 5.23, 1.34], [7.59, 6.23, 2.63], [10.71, 7.26, 7.94], [2.73, 7.9, 2.57], [5.92, 10.56, 0.69], [7.08, 5.4, 5.07], [2.78, 4.94, 8.91], [0.53, 2.25, 2.41], [9.48, 6.64, 0.15], [4.99, 10.05, 3.57], [9.56, 3.77, 0.11], [6.55, 0.41, 8.4], [4.53, 1.68, 5.72], [8.06, 5.72, 8.31], [0.39, 9.88, 2.19], [0.75, 8.62, 5.03], [7.13, 8.26, 9.82]], "O": [[7.65, 3.32, 2.2], [9.83, 0.07, 4.07], [8.47, 9.15, 1.64], [2.15, 9.0, 7.97], [6.94, 0.24, 5.68], [7.22, 2.79, 4.59], [1.38, 2.47, 9.56], [4.09, 4.7, 5.78], [10.68, 4.18, 8.28], [6.78, 8.49, 6.97], [3.05, 0.84, 1.68], [1.97, 3.16, 6.56], [3.23, 3.29, 0.76], [4.52, 9.63, 6.34], [9.72, 4.71, 2.93], [0.24, 0.4, 6.68], [4.01, 5.83, 0.52], [9.37, 1.68, 8.64], [10.04, 9.13, 10.16], [6.83, 5.28, 0.19], [7.33, 0.51, 2.98], [9.0, 1.05, 1.14], [10.45, 7.36, 2.68], [1.85, 10.61, 10.28], [2.94, 3.07, 3.7], [5.06, 4.87, 2.91], [5.16, 2.08, 2.45], [4.1, 8.66, 10.26], [8.01, 8.7, 4.19], [4.07, 1.4, 9.74], [2.43, 6.71, 6.4], [9.51, 5.0, 6.08]]}}, "density": {"method": "The volume that VASP's r²SCAN+rVV10 gave after the learned potential's quench.", "known_error": "It was 4% from the measured density (root mean square) in 45 oxide glasses and dense films.", "g_per_cm3": 3.56}, "thermal_conductivity": {"method": "Calculated by the harmonic theory of Allen and Feldman, in r²SCAN+rVV10 without spin, by our plane-wave PAW DFT code. That relaxed the cell's atoms again at its volume, to 0.003 eV/Å, and found its force constants by perturbation theory, at 500 eV and Γ. They were interpolated to 4×4×4 wavevectors, with the long-ranged forces of the Born charges. A mode's diffusivity sums its couplings to the others by the heat flux, and we gave that sum's delta function a Gaussian's standard deviation of 1.4 meV, which is four spacings of the lower half of the modes. The modes have Bose–Einstein statistics, and the structure is frozen at every temperature. Anharmonicity, the long free paths of sound waves, any electrons' heat and a film's interfaces are left out.", "known_error": "It usually reads low, and it failed its check on films. For about 55 bulk oxide glasses at room temperature, it gave a median 0.8 of the measured value, and 0.65 to 1.1 for eight in ten. About a quarter of those were measured as diffusivities, which we multiplied by our own heat capacities. For 19 oxide and nitride films the median was 0.8 too, but that range was 0.5 to 1.6, and it predicted the changes between one laboratory's films no better than assuming none. In–Zn and In–Ga–Zn oxides read 0.45 to 0.75, and no oxide of Hf or Zr could be checked. Other temperatures are nearly unchecked, and the cold values can be much lower still, as Si₃N₄'s was at 100 K.", "at_300_k_w_per_m_k": 1.17, "along_x_y_and_z_at_300_k_w_per_m_k": [1.21, 1.22, 1.07], "by_temperature_w_per_m_k": {"100 K": 0.44, "150 K": 0.709, "200 K": 0.913, "250 K": 1.06, "300 K": 1.17, "400 K": 1.31, "500 K": 1.39, "600 K": 1.43}}, "dielectric_response": {"method": "Perturbation theory in r²SCAN+rVV10 by our DFT code, on a shifted 2×2×2 mesh, with the ions' part from the harmonic modes at Γ. One soft mode can dominate that part in a cell.", "known_error": "These weren't themselves checked against measurements. In 356 oxide cells both constants were a median 2% above those of a method in VASP, whose static constant erred by about 25% against measured oxides. That one was 1.6 to 1.8 times too high for five of nine films with much La or Zr, and only 0.4 to 0.6 of the four highest measured constants, those of Nb₂O₅, SrTa₂O₆, LaLuO₃ and a bismuth borate.", "electronic_dielectric_constant": 3.57, "static_dielectric_constant": 9.88, "mean_born_charges_e": {"Al": 2.6, "Ba": 2.71, "N": -2.36, "O": -2.07}}, "run_times": ["r²SCAN+rVV10 relaxation, perturbation theory with a field and Allen–Feldman sums in our DFT code (103 atoms): 461 s on 16 vCPUs (AMD EPYC)."]}